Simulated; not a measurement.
{"formula": "Ti3InC", "space_group": "Cmcm", "property": "electric field gradients and quadrupole couplings", "method": {"name": "r²SCAN", "program": "dft", "known_error": "In our tests on 74 crystals, 83 quadrupole couplings of various elements lay typically 10% from the measured ones, and within 25% four times in five, though small ones can be far off."}, "notes": ["The gradients are for atoms at rest. Vzz is the tensor's principal value of largest size. A coupling is the size of eQVzz/h, for the isotope's tabulated quadrupole moment Q (Stone, IAEA, INDC(NDS)-0833, 2021). A site's number counts its element's sites in the structure's order.", "Spin–orbit coupling is left out, which can move the gradients at and beside In. In our tests it moved some heavy elements' by next to nothing, and Bi's in Bi₂Se₃ by over half."], "caution": "Some of these results are doubtful; see the notes after them.", "values": {"sites": {"Ti1": {"Vzz_1e21_V_per_m2": 8.0, "asymmetry": 0.68, "isotope": "49Ti", "quadrupole_coupling_size_MHz": 47.8, "highest_NQR_line_MHz": 9.75}, "Ti2": {"Vzz_1e21_V_per_m2": 5.1, "asymmetry": 0.37, "isotope": "49Ti", "quadrupole_coupling_size_MHz": 30.4, "highest_NQR_line_MHz": 6.43}, "In": {"Vzz_1e21_V_per_m2": 17.6, "asymmetry": 0.45, "Vzz_axis": "along a (towards a neighbouring In)", "isotope": "115In", "quadrupole_coupling_size_MHz": 329, "highest_NQR_line_MHz": 53.9}, "C": {"Vzz_1e21_V_per_m2": 0.56, "asymmetry": 0.26}}}, "structure": {"cell": {"a": 3.146, "b": 11.36, "c": 8.645}, "sites": [["Ti", "4c", 0, 0.0249, 0.25], ["Ti", "8f", 0, 0.3805, 0.0344], ["In", "4c", 0, 0.7459, 0.25], ["C", "4a", 0, 0, 0]], "relaxed_in": "r²SCAN", "starting_structure": "a calculated one from the Alexandria database"}, "ground_state": {"method": "r²SCAN", "program": "dft", "energy_above_hull_meV_per_atom": 35, "magnetic_order": "none"}, "notes_on_the_results": {"notes": ["By Löwdin's projections, In's p orbital along the axis of Vzz holds 0.75 electrons, and the two across it 1.02 each on average. These counts move charge from anions to cations, so they compare only between sites with like neighbours, and to about 0.03 electron. In our tests such counts followed large changes of a gradient, but not always those of about 10%.", "At Ti1, Ti2 and C, a coarser mesh of k-points may change the gradient by up to a quarter, or by 0.04 × 10²¹ V/m² where it is small.", "The remaining notes are on the crystal's structure and ground state.", "The crystal lies 35 meV per atom above another structure of this formula, one from the Materials Project in space group Pm-3m."]}, "run_times": {"this_property": ["r²SCAN single point with electric field gradients, 2 runs (10 atoms): 7 s (1,176 k-points) and 32 s (2,880 k-points) on 16 vCPUs.", "r²SCAN single point (10 atoms, 648 k-points): 49 s on 4 vCPUs (Intel Xeon).", "Together these used 14 vCPU-minutes."]}}